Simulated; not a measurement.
{"material": "amorphous SiO₂/largely crystalline HfO₂ with an oxide layer of 50% Mg and 50% U", "family": "dipole layers between amorphous silica and largely crystalline hafnia", "design": {"dopant": "U", "codopant": "Mg", "share": 50}, "added_cations_1e14_per_cm2": {"Mg": 3.63, "U": 3.63}, "method": "Learned potentials made this structure. NEP89 quenched the two films, and PET-MAD relaxed them, and then, with every mass set to 25 u, melted the middle of the stack at 5000 K, held it at 3200 K for 4.5 ps, cooled it to 1400 K in 9 ps and then to 100 K, and relaxed it. r²SCAN at 500 eV (PAW, Γ point, dipole correction) then relaxed it for up to 12 steps, towards 0.12 eV/Å. Atoms tagged 0 stayed where the potentials put them, and those tagged 2 moved as one body. The undoped stacks' and crystalline oxides' values were calculated beforehand in the DFT code, with the same PAW files. A threshold shift is the vacuum step of a blank, which is the same stack with a layer of HfO₂, less this stack's.", "check_against_measurements": "This method missed its check: for six elements, differences between mean shifts were 0.32 V off, where 0.25 was allowed and predicting no change gives 0.44. That supports a large change's direction, and not its size. The other quantities are unchecked. No measured shift was compared for U.", "limits": "There is no silicon channel, gate metal or fixed charge, and the layer was put at the interface by hand. The potentials have no explicit long-range electrostatics. PET-MAD's energies favour large dipoles more than r²SCAN's do, so it probably exaggerates differences between layers. The slab's free faces can set its gap. The melt's height is fixed by an assumed volume for each oxide, which the added thickness mostly repeats.", "note": "This is one small glass. Its step scatters from glass to glass by 0.6 to 1.2 V, depending on the layer, so only the mean of many is a prediction. A state's shares are as the DFT code divides it among the atoms, and another division would give other shares.", "zero_of_the_shifts": "The blank only adds HfO₂ to HfO₂, which should shift nothing, yet its vacuum step lies 0.26 ± 0.05 V from that of the stack with no layer, for an unknown cause. So the zero of these shifts is unsure by about that much, and those from the blank were mostly more negative than the measured ones.", "threshold_shift_of_all_cells_V": {"mean": -0.366, "standard_error": 0.068, "cells": 126, "mean_from_the_stack_with_no_layer": -0.092}, "r2SCAN": {"vacuum_step_hafnia_less_silica_eV": -0.864, "slab_gap_eV": 1.384, "highest_filled_state_shares": {"O": 0.87, "Si": 0.01, "Hf": 0.01, "Mg": 0.0, "U": 0.1}, "lowest_empty_state_shares": {"O": 0.08, "Si": 0.0, "Hf": 0.0, "Mg": 0.0, "U": 0.92}, "threshold_shift_V": -0.431, "largest_force_left_eV_per_angstrom": 0.111, "dopants": {"Mg": {"effective_coordination_number": 4.24, "oxygen_bond_angstrom": 1.995, "share_of_its_oxygens_on_Si": 0.41, "share_of_its_oxygens_on_Hf": 0.53}, "U": {"effective_coordination_number": 4.17, "oxygen_bond_angstrom": 1.983, "share_of_its_oxygens_on_Si": 0.22, "share_of_its_oxygens_on_Hf": 0.44}}, "Si_O_Si_bridges": 42, "oxygens_on_one_Si": 12, "O_O_bonds": 0}, "structure_from_the_learned_potentials": {"cell_angstrom": [10.5, 10.5, 29.0], "elements": "O O Si O O O O Si O O O Si O O O Si O Si Si O O O O O O O Si O Si Si O O O Si O O Si O Si O Si O O O O Si O O Si O Si O O O O Si O O Si O O Si Si O O Si Si O Si Si O O O O Hf O O O O O O O O O Hf Hf O Hf Hf O O Hf O Hf O O O Hf O Hf Hf O O O O O O Hf Hf O O O Hf Hf O O Hf O Hf O O Hf O O O Hf O O O O Hf Hf O Hf O O O Hf O O O O Hf Hf Mg O Mg O U U O O O Mg O O U O O O O O Mg O O U O O", "tags": "100010011000011001001011001001101010111110011001111100111000010011110011221211122212221211122112112121212221221112121211222212211112221121112121111111111111111111111111", "positions_angstrom": [[6.473, 8.983, 9.847], [10.329, 9.98, 5.366], [3.38, 1.358, 6.069], [6.757, 5.049, 8.262], [0.794, 9.51, 9.865], [6.169, 8.656, 5.565], [4.841, 9.188, 7.748], [3.941, 7.204, 10.772], [5.935, 7.069, 15.134], [3.032, 5.545, 5.14], [8.821, 7.913, 5.441], [7.364, 7.682, 6.109], [7.902, 3.769, 6.294], [8.538, 7.324, 10.188], [3.034, 1.684, 13.392], [0.332, 0.782, 6.184], [10.494, 8.426, 7.474], [4.159, 2.047, 9.134], [10.331, 9.633, 8.563], [9.469, 2.91, 8.29], [9.066, 4.757, 10.206], [4.723, 3.605, 8.89], [6.339, 4.281, 10.88], [5.146, 1.116, 12.084], [10.488, 4.592, 6.585], [1.016, 7.548, 5.175], [10.073, 3.67, 9.582], [3.54, 8.05, 5.803], [9.413, 3.357, 6.729], [8.99, 6.08, 11.131], [8.222, 5.419, 15.252], [0.295, 0.471, 7.787], [10.303, 2.507, 10.689], [10.304, 8.426, 5.844], [6.533, 1.331, 17.512], [1.853, 0.997, 5.748], [1.286, 9.803, 11.383], [4.8, 6.129, 9.853], [3.585, 1.27, 11.908], [8.399, 1.007, 12.164], [9.843, 1.703, 12.009], [9.912, 2.078, 5.862], [6.963, 6.157, 5.805], [7.448, 3.491, 13.214], [0.877, 4.508, 9.061], [3.625, 4.202, 5.906], [1.872, 6.428, 7.306], [1.014, 8.487, 12.294], [7.805, 8.39, 9.191], [3.952, 8.647, 10.019], [5.655, 4.787, 9.488], [0.222, 0.312, 12.146], [3.558, 1.579, 7.676], [3.666, 2.724, 5.217], [5.085, 0.696, 9.414], [5.062, 9.573, 9.291], [2.739, 10.403, 11.527], [4.324, 0.111, 5.602], [2.386, 6.914, 5.822], [5.187, 4.408, 6.274], [7.48, 7.823, 7.708], [1.398, 6.89, 12.182], [4.714, 9.126, 6.146], [2.556, 3.998, 7.13], [2.375, 6.703, 10.888], [6.658, 4.724, 12.433], [4.468, 4.07, 16.387], [6.304, 1.251, 14.789], [6.7, 4.818, 6.651], [1.29, 4.928, 7.542], [0.328, 4.704, 15.268], [8.808, 9.661, 9.061], [6.398, 5.736, 23.795], [1.148, 8.49, 22.035], [6.424, 3.421, 18.407], [1.14, 5.762, 21.843], [2.632, 1.482, 19.161], [4.437, 9.695, 14.265], [6.067, 3.869, 16.42], [4.652, 8.492, 22.023], [4.651, 0.517, 21.838], [6.399, 0.486, 23.791], [6.75, 9.297, 16.444], [2.896, 5.737, 23.789], [9.901, 9.61, 22.332], [8.147, 1.773, 23.428], [2.919, 4.657, 20.231], [8.147, 7.022, 23.425], [2.973, 8.341, 17.517], [6.346, 7.214, 19.954], [2.818, 7.09, 19.419], [4.648, 1.775, 23.422], [4.647, 3.24, 22.032], [4.418, 0.562, 19.685], [9.95, 7.027, 19.599], [9.898, 8.175, 23.86], [9.837, 4.566, 20.181], [1.207, 0.228, 19.707], [6.396, 8.177, 23.847], [4.548, 6.017, 19.613], [4.648, 7.027, 23.416], [6.5, 10.063, 19.976], [6.396, 2.927, 23.856], [7.961, 7.456, 17.949], [1.144, 3.238, 22.032], [9.895, 5.733, 23.795], [8.154, 8.487, 22.035], [10.035, 8.263, 17.992], [9.894, 4.357, 22.325], [9.895, 2.925, 23.853], [8.159, 4.742, 18.179], [10.157, 2.653, 13.306], [8.088, 6.055, 19.682], [2.895, 4.358, 22.325], [9.882, 9.73, 20.249], [2.902, 8.176, 23.846], [4.19, 6.604, 14.098], [9.902, 0.484, 23.804], [9.737, 3.384, 18.446], [4.306, 4.576, 18.0], [2.896, 2.926, 23.852], [2.901, 9.609, 22.321], [8.154, 0.511, 21.847], [4.649, 5.762, 21.84], [4.823, 7.262, 17.936], [1.146, 1.773, 23.424], [2.903, 0.485, 23.789], [5.375, 5.139, 13.259], [2.088, 6.366, 13.542], [2.922, 9.765, 20.316], [6.236, 8.592, 18.409], [6.398, 4.358, 22.326], [8.145, 3.233, 22.032], [1.145, 7.024, 23.424], [2.824, 10.252, 16.281], [8.985, 0.184, 14.92], [8.146, 5.761, 21.843], [1.193, 5.812, 19.521], [5.001, 2.398, 19.344], [1.192, 9.413, 18.187], [1.144, 0.515, 21.843], [1.12, 4.177, 18.287], [6.405, 9.61, 22.321], [8.403, 0.549, 19.71], [2.979, 3.296, 18.788], [6.332, 4.689, 20.067], [9.129, 9.843, 13.106], [10.426, 6.213, 11.886], [4.034, 0.75, 15.132], [7.766, 0.764, 16.22], [8.755, 10.122, 17.942], [3.786, 2.55, 16.308], [4.428, 7.398, 12.284], [1.745, 6.033, 15.698], [9.602, 8.043, 15.981], [4.519, 9.748, 18.17], [7.748, 7.6, 15.47], [3.282, 2.169, 10.513], [9.052, 2.691, 16.489], [7.975, 2.438, 19.291], [8.107, 8.339, 13.686], [10.287, 1.627, 19.274], [6.716, 1.642, 12.889], [3.094, 7.538, 15.745], [3.626, 5.032, 15.423], [9.222, 3.962, 14.572], [7.888, 5.826, 12.301], [1.09, 6.895, 17.542]]}, "structure_after_r2SCAN": {"cell_angstrom": [10.5, 10.5, 29.0], "elements": "O O Si O O O O Si O O O Si O O O Si O Si Si O O O O O O O Si O Si Si O O O Si O O Si O Si O Si O O O O Si O O Si O Si O O O O Si O O Si O O Si Si O O Si Si O Si Si O O O O Hf O O O O O O O O O Hf Hf O Hf Hf O O Hf O Hf O O O Hf O Hf Hf O O O O O O Hf Hf O O O Hf Hf O O Hf O Hf O O Hf O O O Hf O O O O Hf Hf O Hf O O O Hf O O O O Hf Hf Mg O Mg O U U O O O Mg O O U O O O O O Mg O O U O O", "tags": "100010011000011001001011001001101010111110011001111100111000010011110011221211122212221211122112112121212221221112121211222212211112221121112121111111111111111111111111", "positions_angstrom": [[6.443, 9.031, 9.832], [10.329, 9.98, 5.366], [3.38, 1.358, 6.069], [6.757, 5.049, 8.262], [0.808, 9.453, 9.825], [6.169, 8.656, 5.565], [4.841, 9.188, 7.748], [3.89, 7.218, 10.642], [5.958, 7.219, 14.914], [3.032, 5.545, 5.14], [8.821, 7.913, 5.441], [7.364, 7.682, 6.109], [7.902, 3.769, 6.294], [8.493, 7.343, 10.158], [2.612, 1.808, 13.227], [0.332, 0.782, 6.184], [10.494, 8.426, 7.474], [4.115, 2.083, 9.113], [10.331, 9.633, 8.563], [9.469, 2.91, 8.29], [9.062, 4.761, 10.183], [4.723, 3.605, 8.89], [6.314, 4.328, 10.828], [4.867, 1.481, 12.255], [10.488, 4.592, 6.585], [1.016, 7.548, 5.175], [10.089, 3.695, 9.553], [3.54, 8.05, 5.803], [9.413, 3.357, 6.729], [8.981, 6.106, 11.074], [8.259, 5.57, 15.04], [0.295, 0.471, 7.787], [10.401, 2.533, 10.623], [10.304, 8.426, 5.844], [6.654, 1.46, 17.298], [1.853, 0.997, 5.748], [1.29, 9.824, 11.318], [4.763, 6.161, 9.73], [3.331, 1.462, 11.817], [8.365, 1.084, 11.924], [9.84, 1.729, 11.891], [9.912, 2.078, 5.862], [6.963, 6.157, 5.805], [7.416, 3.513, 13.097], [0.885, 4.542, 9.06], [3.625, 4.202, 5.906], [1.872, 6.428, 7.306], [1.077, 8.519, 12.239], [7.776, 8.427, 9.175], [3.875, 8.679, 9.942], [5.63, 4.817, 9.441], [0.176, 0.314, 12.023], [3.558, 1.579, 7.676], [3.666, 2.724, 5.217], [5.014, 0.729, 9.495], [5.019, 9.605, 9.283], [2.714, 10.5, 11.383], [4.324, 0.111, 5.602], [2.386, 6.914, 5.822], [5.187, 4.408, 6.274], [7.48, 7.823, 7.708], [1.395, 6.918, 12.073], [4.714, 9.126, 6.146], [2.556, 3.998, 7.13], [2.334, 6.705, 10.757], [6.629, 4.774, 12.366], [4.504, 4.173, 16.07], [6.317, 1.239, 14.532], [6.7, 4.818, 6.651], [1.29, 4.928, 7.542], [0.298, 4.83, 15.01], [8.803, 9.682, 9.061], [6.421, 5.969, 23.403], [1.171, 8.723, 21.642], [6.479, 3.603, 18.069], [1.163, 5.996, 21.451], [2.66, 1.689, 18.781], [4.282, 9.836, 13.939], [6.097, 3.934, 16.055], [4.675, 8.725, 21.631], [4.674, 0.75, 21.446], [6.422, 0.719, 23.398], [6.757, 9.452, 16.095], [2.919, 5.971, 23.397], [9.924, 9.843, 21.94], [8.169, 2.006, 23.035], [2.943, 4.875, 19.839], [8.17, 7.255, 23.033], [3.018, 8.575, 17.238], [6.397, 7.427, 19.605], [2.83, 7.296, 19.053], [4.671, 2.008, 23.029], [4.67, 3.474, 21.64], [4.442, 0.777, 19.313], [9.949, 7.252, 19.271], [9.921, 8.408, 23.467], [9.887, 4.779, 19.79], [1.226, 0.446, 19.325], [6.419, 8.41, 23.454], [4.579, 6.213, 19.256], [4.671, 7.26, 23.024], [6.521, 10.262, 19.62], [6.419, 3.16, 23.464], [7.983, 7.633, 17.558], [1.167, 3.471, 21.64], [9.918, 5.966, 23.403], [8.177, 8.72, 21.642], [10.062, 8.443, 17.656], [9.916, 4.59, 21.933], [9.918, 3.158, 23.46], [8.189, 4.94, 17.812], [10.124, 2.674, 13.19], [8.108, 6.253, 19.317], [2.918, 4.591, 21.933], [9.895, 9.965, 19.854], [2.924, 8.41, 23.454], [4.18, 6.735, 13.959], [9.924, 0.718, 23.412], [9.782, 3.596, 18.089], [4.396, 4.75, 17.652], [2.918, 3.159, 23.46], [2.924, 9.842, 21.929], [8.177, 0.744, 21.455], [4.672, 5.995, 21.447], [4.852, 7.474, 17.62], [1.169, 2.006, 23.032], [2.926, 0.718, 23.396], [5.369, 5.214, 13.184], [2.095, 6.394, 13.407], [2.943, 9.97, 19.907], [6.265, 8.798, 18.08], [6.421, 4.591, 21.934], [8.168, 3.467, 21.64], [1.168, 7.257, 23.031], [2.863, 10.426, 15.971], [8.998, 0.27, 14.608], [8.168, 5.994, 21.451], [1.208, 6.015, 19.164], [5.039, 2.605, 18.993], [1.201, 9.594, 17.829], [1.166, 0.748, 21.451], [1.161, 4.383, 17.904], [6.428, 9.843, 21.929], [8.404, 0.777, 19.337], [3.001, 3.503, 18.412], [6.358, 4.904, 19.694], [9.056, 9.892, 12.855], [10.408, 6.264, 11.826], [3.974, 0.929, 14.752], [7.801, 0.885, 15.918], [8.756, 10.268, 17.576], [3.789, 2.678, 15.998], [4.425, 7.443, 12.125], [1.741, 6.139, 15.502], [9.627, 8.196, 15.607], [4.576, 9.961, 17.797], [7.773, 7.745, 15.192], [3.128, 2.289, 10.396], [9.058, 2.869, 16.13], [8.037, 2.691, 18.998], [8.053, 8.38, 13.348], [10.3, 1.807, 18.815], [6.674, 1.704, 12.648], [3.1, 7.683, 15.511], [3.601, 5.151, 15.188], [9.2, 4.102, 14.321], [7.908, 5.821, 12.263], [1.044, 7.05, 17.224]]}, "run_times": ["melt and quench of 2 cells with the learned potential PET-MAD, 64 runs (168 atoms): 2,465 to 4,937 s each on 4 vCPUs (AMD EPYC, Intel Xeon).", "r²SCAN relaxation, 128 runs (168 atoms): 427 to 2,432 s each on 16 vCPUs (AMD EPYC, Intel Xeon).", "HSE06 single point, 4 runs (168 atoms): 837 to 1,033 s each on 16 vCPUs (AMD EPYC)."]}